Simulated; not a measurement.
{"formula": "Ca6InO8", "space_group": "Fm-3m", "property": "phonon spectrum", "method": {"name": "harmonic phonons by finite displacements in r²SCAN", "program": "The DFT code for the forces and phonopy 4.13 for the interpolation, with our own scripts for the force constants and sums", "known_error": "In our tests on crystals that r²SCAN makes magnetic metals, the highest optical frequency at Γ, without any longitudinal shift, was typically 4% from the measured one and at worst 19% (12 crystals), but it gave a stable ferromagnet (hcp Co) a large imaginary mode in two programs."}, "notes": ["The force constants are from frozen waves at 3 distinct wavevectors, on a superlattice that is at least 13 Å across.", "The electrons are smeared by 0.15 eV, which weakens any anomaly that comes from the Fermi surface.", "The sums over the modes are given whether or not the crystal survives to each temperature, and leave out anharmonicity, thermal expansion, the electrons' part and the spins' part.", "The k-points can move a metal's low modes far: in our tests a denser mesh raised one by half in one metal, and made a large imaginary one real in another.", "The spectrum is that of this magnetic state, and weak moments that the real metal lacks could hide an instability.", "An instability that the Fermi surface causes between the calculated wavevectors could be missed, as could a weak one to a uniform strain.", "The Debye temperature is that of a Debye spectrum with the same mean frequency, and can lie far from the usual one, which rests on the sound waves.", "The dispersion's lines are in the reciprocal axes of the conventional cell, and run from Γ up to the wave that doubles the primitive cell. A point with * is interpolated, which is least sure for the lowest branches, and can make a real mode imaginary.", "The remaining notes are on the crystal's structure and ground state.", "r²SCAN can give a metal moments that are too large, or that the real one lacks, and can choose the wrong order."], "caution": "Some of these results are doubtful; see the notes after them.", "structure": {"cell": {"a": 9.539}, "sites": [["Ca", "24d", 0, 0.25, 0.25], ["In", "4a", 0, 0, 0], ["O", "8c", 0.25, 0.25, 0.25], ["O", "24e", 0.2278, 0, 0]], "relaxed_in": "r²SCAN", "starting_structure": "a calculated one from the Alexandria database"}, "values": {"has_imaginary_modes": false, "highest_frequency_cm-1": 484, "optical_frequencies_at_gamma_cm-1": [132, 132, 132, 154, 154, 154, 193, 193, 193, 193, 193, 261, 261, 261, 294, 294, 294, 307, 307, 307, 314, 314, 314, 316, 316, 322, 322, 322, 326, 326, 326, 344, 344, 344, 387, 422, 422, 422, 477, 477, 477, 484], "frequencies_at_zone_boundary_cm-1": {"L": [97, 97, 132, 134, 134, 145, 151, 151, 195, 204, 211, 211, 222, 222, 226, 238, 238, 269, 269, 307, 307, 307, 309, 309, 309, 316, 327, 327, 328, 330, 330, 330, 336, 336, 351, 390, 396, 396, 422, 422, 425, 429, 429, 443, 474], "X": [111, 111, 116, 116, 134, 150, 185, 185, 191, 191, 201, 201, 216, 231, 237, 237, 245, 251, 271, 271, 300, 300, 312, 313, 313, 313, 314, 325, 325, 332, 332, 337, 353, 363, 367, 367, 370, 397, 413, 413, 428, 439, 439, 440, 464]}, "dispersion_cm-1": {"(ζ, 0, 0)": {"ζ = 0": [0, 0, 0, 132, 132, 132, 154, 154, 154, 193, 193, 193, 193, 193, 261, 261, 261, 294, 294, 294, 307, 307, 307, 314, 314, 314, 316, 316, 322, 322, 322, 326, 326, 326, 344, 344, 344, 387, 422, 422, 422, 477, 477, 477, 484], "ζ = 1/2*": [67, 67, 110, 134, 137, 137, 160, 160, 168, 192, 202, 202, 207, 208, 246, 246, 247, 283, 287, 287, 302, 302, 314, 314, 316, 316, 321, 321, 331, 333, 333, 336, 342, 343, 351, 351, 351, 373, 419, 419, 421, 460, 460, 463, 475], "ζ = 1": [111, 111, 116, 116, 134, 150, 185, 185, 191, 191, 201, 201, 216, 231, 237, 237, 245, 251, 271, 271, 300, 300, 312, 313, 313, 313, 314, 325, 325, 332, 332, 337, 353, 363, 367, 367, 370, 397, 413, 413, 428, 439, 439, 440, 464]}, "(ζ, ζ, 0)": {"ζ = 0": [0, 0, 0, 132, 132, 132, 154, 154, 154, 193, 193, 193, 193, 193, 261, 261, 261, 294, 294, 294, 307, 307, 307, 314, 314, 314, 316, 316, 322, 322, 322, 326, 326, 326, 344, 344, 344, 387, 422, 422, 422, 477, 477, 477, 484], "ζ = 1/2*": [95, 97, 129, 133, 137, 151, 156, 159, 180, 193, 194, 200, 228, 229, 232, 236, 243, 270, 277, 291, 304, 305, 306, 312, 315, 319, 324, 325, 327, 330, 333, 334, 337, 339, 352, 372, 388, 392, 418, 419, 430, 434, 437, 462, 463], "ζ = 1": [111, 111, 116, 116, 134, 150, 185, 185, 191, 191, 201, 201, 216, 231, 237, 237, 245, 251, 271, 271, 300, 300, 312, 313, 313, 313, 314, 325, 325, 332, 332, 337, 353, 363, 367, 367, 370, 397, 413, 413, 428, 439, 439, 440, 464]}, "(ζ, ζ, ζ)": {"ζ = 0": [0, 0, 0, 132, 132, 132, 154, 154, 154, 193, 193, 193, 193, 193, 261, 261, 261, 294, 294, 294, 307, 307, 307, 314, 314, 314, 316, 316, 322, 322, 322, 326, 326, 326, 344, 344, 344, 387, 422, 422, 422, 477, 477, 477, 484], "ζ = 1/4*": [61, 61, 99, 132, 139, 139, 153, 153, 171, 194, 196, 196, 209, 209, 247, 247, 253, 286, 286, 298, 303, 303, 310, 314, 314, 322, 322, 323, 326, 328, 328, 331, 331, 344, 348, 359, 363, 363, 419, 419, 425, 462, 462, 462, 482], "ζ = 1/2": [97, 97, 132, 134, 134, 145, 151, 151, 195, 204, 211, 211, 222, 222, 226, 238, 238, 269, 269, 307, 307, 307, 309, 309, 309, 316, 327, 327, 328, 330, 330, 330, 336, 336, 351, 390, 396, 396, 422, 422, 425, 429, 429, 443, 474]}}, "density_of_states": {"bin_width_cm-1": 25, "percent_of_modes": [0, 0, 1, 2, 3, 8, 5, 6, 6, 8, 4, 4, 17, 14, 4, 3, 6, 6, 4, 1]}, "mean_frequency_cm-1": 287, "mean_frequency_by_element_cm-1": {"Ca": 221, "In": 167, "O": 350}, "debye_temperature_of_the_mean_frequency_K": 550, "widest_gap_cm-1": 0, "zero_point_energy_meV_per_atom": 53.3, "vibrational_free_energy_meV_per_atom": {"50 K": 53, "100 K": 52, "200 K": 43, "298 K": 26, "600 K": -67, "1000 K": -247}, "vibrational_entropy_J_per_K_mol_atoms": {"50 K": 0.7, "100 K": 4.1, "200 K": 13.2, "298 K": 20.9, "600 K": 36.8, "1000 K": 49.2}, "isochoric_heat_capacity_J_per_K_mol_atoms": {"50 K": 2.1, "100 K": 8.4, "200 K": 17.5, "298 K": 21.1, "600 K": 23.9, "1000 K": 24.6}, "isochoric_specific_heat_at_298_K_J_per_g_K": 0.654, "mean_on_site_force_constant_N_per_m": {"Ca": 128, "In": 237, "O": 121}, "rms_displacement_along_one_axis_at_298_K_Å": {"Ca": 0.077, "In": 0.064, "O": 0.079}, "rms_displacement_along_one_axis_at_0_K_Å": {"Ca": 0.046, "In": 0.033, "O": 0.057}}, "ground_state": {"method": "r²SCAN", "program": "dft", "energy_above_hull_meV_per_atom": 80, "magnetic_order": "ferromagnetic", "kind_of_order_is_decided_in_this_method": false}, "notes_on_the_results": {"notes": ["The zone's boundary is listed only where a wave doubles the cell. The softest mode there has 44% of its kinetic energy on In, 39% on Ca and 18% on O, and moves the atoms mostly across the wavevector.", "The spectrum has no gap wider than 6 cm⁻¹.", "It's calculated as a metal, without LO–TO splitting, so if the real crystal has a gap, the top of each band of modes may be too low.", "The forces are those of its calculated ferromagnetic order at 0 K.", "The remaining notes are on the crystal's structure and ground state.", "The magnetic order is undecided, since the lowest states are too close to rank with confidence.", "The ground state's Fermi level lies about 0.2 eV below a gap of about 3.8 eV, with 1 hole between them for every 15 atoms. The crystal's carriers and moments are those of holes in its anions' p bands. A functional without exact exchange spreads such holes too far, and so can a hybrid on the same symmetric structure. A real crystal would probably trap them, on single anions or in bonds between two, and not be a magnetic metal."]}, "run_times": {"this_property": ["r²SCAN single point, 18 runs (spin-polarised): from 18 s (15 atoms, 8×8×8 k-mesh) to 5.2 min (30 atoms, 256 k-points) on 16 vCPUs, summing to 45 min.", "phonopy, phonon spectrum and thermal properties from given force constants (15 atoms): 2 s on 4 vCPUs (Intel Xeon).", "phonopy, phonon density of states from given force constants (15 atoms): 1 s on 4 vCPUs (Intel Xeon).", "phonopy, phonon dispersion from given force constants (15 atoms): 1 s on 4 vCPUs (Intel Xeon).", "Together these used 12 vCPU-hours."]}}